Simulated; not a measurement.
{"formula": "K2Ni(SO4)2·6H2O", "space_group": "P2_1/c", "property": "surface energy and band edges", "of": {"face": "(0 1 0)", "termination": "O, with H at 0.49 Å beneath it as cut"}, "method": {"name": "r²SCAN+U (U = 2.4 eV on Ni) on a slab, with HSE06 for the band edges that are marked so", "program": "dft", "known_error": "Magnets with a gap are untested, and on ten faces of other crystals ionisation energies were on average 0.8 eV too low in r²SCAN and 0.4 eV off in HSE06, and up to 1.7 and 1.1 too low. No slab in those tests had a U."}, "notes": ["The slab was started in the crystal's magnetic order, and no other was tried at the face.", "The band edges are the crystal's own, and leave out the face's states in the gap.", "The moments are sizes, for each element's outermost atoms, however deep those lie. Each is within a sphere whose radius is about 0.4 of its atom's shortest bond, so a change in that bond at the face changes the value by that alone.", "The cut breaks 7.6 K–O (2.85 to 3.05 Å) bonds per nm², besides 7.6 H···O (1.67 to 1.76 Å) hydrogen bonds, for the two new faces together.", "With a U, the d or f electrons at a face may have several states, and no other was sought.", "The slab is bare and stoichiometric. A learned potential (PET-OMat) chose its cut and starting positions, from which r²SCAN+U relaxed it, with its middle held. A reconstruction may have been missed.", "The remaining notes are on the crystal's structure and ground state.", "In our tests on oxides of divalent Mn or Ni, the gap in r²SCAN with a U was mostly too narrow, by up to 1.8 eV.", "r²SCAN+U can choose the wrong magnetic order, or give one to a crystal that really has none."], "caution": "The crystal's structure or ground state is in some doubt; see the notes after the results.", "values": {"surface_energy_J_per_m2": 0.33, "ionisation_energy_eV": 6.72, "electron_affinity_eV": 1.78, "ionisation_energy_hse06_eV": 7.54, "electron_affinity_hse06_eV": 1.23, "gap_at_face_eV": 4.5, "filled_surface_states_above_valence_top_eV": 0.25, "empty_surface_states_below_conduction_bottom_eV": 0.19, "tensile_surface_stress_averaged_over_directions_N_per_m": 0.1, "outer_atoms_move_out_from_slab_middle_A": {"O": -0.09}, "moment_within_spheres_of_topmost_atoms_μB": {"Ni": 1.73}, "their_moment_within_spheres_in_the_crystal_μB": {"Ni": 1.73}}, "structure": {"cell": {"a": 6.13, "b": 12.103, "c": 8.922, "beta": 104.7}, "sites": [["K", "4e", 0.3448, 0.157, 0.6357], ["Ni", "2a", 0, 0, 0], ["H", "4e", 0.0012, 0.6893, 0.6398], ["H", "4e", 0.0728, 0.5992, 0.7691], ["H", "4e", 0.0886, 0.123, 0.2518], ["H", "4e", 0.3182, 0.0863, 0.2174], ["H", "4e", 0.3407, 0.5572, 0.4012], ["H", "4e", 0.3293, 0.6448, 0.5279], ["S", "4e", 0.2768, 0.633, 0.0874], ["O", "4e", 0.0351, 0.1144, 0.8317], ["O", "4e", 0.0536, 0.6713, 0.1047], ["O", "4e", 0.1645, 0.1118, 0.1687], ["O", "4e", 0.2497, 0.5714, 0.9411], ["O", "4e", 0.3016, 0.5664, 0.5005], ["O", "4e", 0.3845, 0.5593, 0.2185], ["O", "4e", 0.4268, 0.7298, 0.0895]], "relaxed_in": "r²SCAN+U (U = 2.4 eV on Ni)", "starting_structure": "a measured one from the Crystallography Open Database", "slab": {"atoms": 124, "thickness_A": 24.2, "surface_cell": {"a": 6.13, "b": 8.92, "gamma": 104.7}}}, "ground_state": {"method": "r²SCAN+U", "program": "dft", "energy_above_hull_meV_per_atom": 0, "magnetic_order": "ferromagnetic", "kind_of_order_is_decided_in_this_method": false}, "notes_on_the_results": {"notes": ["The remaining notes are on the crystal's structure and ground state.", "The magnetic order is undecided, since the lowest states are too close to rank with confidence."]}, "run_times": {"this_property": ["The learned potential PET-OMat, first guess at the structure, which DFT may not use (62 atoms): 11 s on 4 vCPUs (Intel Xeon).", "The learned potential PET-OMat, screening and relaxations of candidate slabs, 5 runs: from 9 s (at most 96 atoms) to 32 min (at most 200 atoms, 13 faces) on 16 vCPUs (AMD EPYC), summing to 43 min.", "r²SCAN+U relaxation in a fixed cell, 6 runs (spin-polarised, cell with vacuum): from 55 s (62 atoms, 6 k-points, 11 steps) to 26 min (310 atoms, 4 k-points, 7 steps) on 16 vCPUs, summing to 52 min.", "r²SCAN+U single point, 12 runs (spin-polarised): from 11 s (62 atoms, 4 k-points, cell with vacuum) to 7.0 min (186 atoms, 4 k-points, cell with vacuum) on 16 vCPUs, summing to 18 min.", "r²SCAN+U single point with band energies, 5 runs (spin-polarised): from 10 s (62 atoms, 12 k-points, bands at 1 k-point) to 17 min (310 atoms, 4 k-points, bands at 12 k-points, cell with vacuum) on 16 vCPUs, summing to 30 min.", "HSE06 single point with band energies (62 atoms, 12 k-points, bands at 2 k-points, spin-polarised): 34 s on 32 vCPUs (AMD EPYC).", "HSE06 single point, 3 runs (spin-polarised, cell with vacuum): from 55 s (62 atoms, 4 k-points) to 2.0 min (186 atoms, 1 k-point) on 16 vCPUs (AMD EPYC), summing to 4.5 min.", "Together these used 40 vCPU-hours.", "These runs were for 3 cuts of its faces together."]}}